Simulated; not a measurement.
{"formula": "YZnPO", "space_group": "R-3m", "property": "surface energy and band edges", "of": {"face": "(0 0 0 1)", "termination": "Zn, with P at 0.75 Å beneath it as cut"}, "method": {"name": "r²SCAN on a slab, with HSE06 for the band edges that are marked so", "program": "dft", "known_error": "In our tests on ten faces, ionisation energies were on average 0.4 eV off in HSE06 and 0.8 in r²SCAN, and up to 1.1 and 1.7 too low (MgO), and seven faces' affinities 0.3 and 0.4 eV off on average, and up to 0.9 and 1.2; the surface energy is untested."}, "notes": ["The cut breaks 15.4 Zn–P (2.54 Å) bonds per nm², besides 23.1 Zn–Zn (2.87 Å) contacts, for the two new faces together.", "The slab is bare and stoichiometric. A learned potential (PET-OMat) chose its cut and starting positions, from which r²SCAN relaxed it, with its middle held. A reconstruction may have been missed.", "The remaining notes are on the crystal's structure and ground state.", "The gap in r²SCAN is typically 20 to 30% too narrow, by our tests."], "caution": "The crystal's structure or ground state is in some doubt; see the notes after the results.", "values": {"surface_energy_J_per_m2": 0.54, "ionisation_energy_eV": 4.4, "electron_affinity_eV": 2.83, "ionisation_energy_hse06_eV": 4.52, "electron_affinity_hse06_eV": 2.48, "gap_at_face_eV": 1.56, "tensile_surface_stress_averaged_over_directions_N_per_m": -0.1, "outer_atoms_move_out_from_slab_middle_A": {"Zn": -0.25}}, "structure": {"cell": {"a": 3.875, "c": 30.299}, "sites": [["Y", "6c", 0, 0, 0.1203], ["Zn", "6c", 0, 0, 0.3037], ["P", "6c", 0, 0, 0.3877], ["O", "6c", 0, 0, 0.1945]], "relaxed_in": "r²SCAN", "starting_structure": "a calculated one from the Materials Project", "slab": {"atoms": 24, "thickness_A": 30.3, "surface_cell": {"a": 3.87, "b": 3.87, "gamma": 120.0}}}, "ground_state": {"method": "r²SCAN", "program": "dft", "energy_above_hull_meV_per_atom": 0, "magnetic_order": "none"}, "notes_on_the_results": {"notes": ["The remaining notes are on the crystal's structure and ground state.", "Learned potentials relaxed some other structures of this formula and put them higher, and DFT didn't calculate them, so one may still be lower."]}, "run_times": {"this_property": ["The learned potential PET-OMat, first guess at the structure, which DFT may not use (8 atoms): 8 s on 4 vCPUs (AMD EPYC).", "The learned potential PET-OMat, screening and relaxations of candidate slabs, 3 runs (at most 128 atoms): from 41 s (1 face) to 1.9 min (13 faces) on 16 vCPUs, summing to 3.5 min.", "r²SCAN relaxation in a fixed cell (16 atoms, 25 k-points, cell with vacuum, 5 steps): 14 s on 4 vCPUs (AMD EPYC).", "r²SCAN relaxation in a fixed cell, 5 runs (cell with vacuum): from 9 s (24 atoms, 25 k-points, 2 steps) to 33 s (48 atoms, 18 k-points, 6 steps) on 16 vCPUs (AMD EPYC), summing to 1.8 min.", "r²SCAN single point, 9 runs: from 7 s (8 atoms, 108 k-points) to 42 s (32 atoms, 12 k-points, cell with vacuum) on 4 vCPUs (AMD EPYC), summing to 2.7 min.", "r²SCAN single point, 3 runs (cell with vacuum): from 18 s (48 atoms, 12 k-points) to 33 s (48 atoms, 24 k-points) on 16 vCPUs (AMD EPYC), summing to 74 s.", "r²SCAN single point with band energies, 3 runs (cell with vacuum): from 11 s (24 atoms, 36 k-points, bands at 16 k-points) to 72 s (48 atoms, 24 k-points, bands at 24 k-points) on 16 vCPUs (AMD EPYC), summing to 1.9 min.", "r²SCAN single point with band energies, 2 runs (8 atoms, bands at 1 k-point): 6 s (100 k-points) and 6 s (64 k-points) on 4 vCPUs (AMD EPYC).", "HSE06 single point with band energies (8 atoms, 100 k-points, bands at 2 k-points): 15 s on 16 vCPUs (AMD EPYC).", "HSE06 single point, 3 runs (cell with vacuum): from 14 s (16 atoms, 16 k-points) to 75 s (32 atoms, 10 k-points) on 16 vCPUs (AMD EPYC), summing to 2.5 min.", "Together these used 3.2 vCPU-hours.", "These runs were for 3 cuts of its faces together."]}}